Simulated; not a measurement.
{"formula": "RbSb2", "space_group": "C2/m", "property": "Seebeck coefficient against doping and temperature", "of": {"carriers": "holes"}, "method": {"name": "Boltzmann equation at a constant relaxation time, on r²SCAN's bands with spin–orbit coupling and without rVV10", "program": "The DFT code and BoltzTraP2 26.3.1", "known_error": "In our tests on 18 doped crystals with gaps under 1 eV in r²SCAN, it missed 76 measured coefficients by 24 μV/K in the median, and nine in ten by under 100."}, "notes": ["BoltzTraP2 interpolated the bands from 439 k-points that symmetry leaves distinct, and misses further points near the edges by about 1 meV.", "Each mass is that of one parabolic band with as many holes and the same conductivity or Seebeck coefficient. Those are of the holes alone, and count the undoped crystal's own among them.", "The values without an axis are for grains of all orientations side by side. In so low a symmetry the axes are the conductivity's principal ones, which are found anew at each doping and temperature.", "While one sign of carrier conducts, the coefficient depends on how the relaxation time changes with energy, and not on its length. The second set of values has scattering in proportion to the density of states, which in doped crystals missed measurements by more, nearly always falling short, and sometimes had the wrong sign.", "The highest power factor is sought among the dopings of 10¹⁷ to 10²¹ per cm³ that give the coefficient the carriers' own sign, and leave the Fermi level within 0.5 eV of the gap.", "Doping only moves the Fermi level in the static crystal's bands, which is crude at 10²¹ per cm³. Phonon drag and polarons are left out, and whether the crystal can be so doped or so heated isn't calculated.", "The remaining notes are on the crystal's structure and ground state.", "Without spin–orbit coupling, a narrow gap in r²SCAN+rVV10 of a compound of Sb, Te, Hg or Tl can be too wide as well as too narrow."], "caution": "Some of these results are doubtful; see the notes after them.", "values": {"net_doping_per_cm3": [1e+18, 1e+19, 1e+20, 1e+21], "seebeck_coefficient_microvolt_per_K": {"300 K": [451, 258, 96, 25], "600 K": [495, 348, 166, 47], "900 K": [-31, 319, 214, 66]}, "seebeck_coefficient_with_scattering_by_density_of_states_microvolt_per_K": {"300 K": [400, 209, 58, -9], "600 K": [449, 290, 111, -7], "900 K": [114, 293, 150, 3]}, "seebeck_coefficient_by_axis_microvolt_per_K": {"best conducting": {"300 K": [451, 257, 96, 22], "600 K": [522, 348, 166, 38], "900 K": [-309, 364, 211, 52]}, "second": {"300 K": [443, 249, 87, 35], "600 K": [503, 334, 152, 68], "900 K": [212, 216, 235, 96]}, "third": {"300 K": [465, 271, 106, 19], "600 K": [423, 364, 182, 39], "900 K": [118, 336, 198, 54]}}, "conductivity_over_relaxation_time_1e18_per_ohm_m_s": {"300 K": [0.041, 0.41, 3.8, 25], "600 K": [0.04, 0.38, 3.5, 23], "900 K": [0.2, 0.38, 3.2, 21]}, "conductivity_over_relaxation_time_by_axis_1e18_per_ohm_m_s": {"best conducting": {"300 K": [0.067, 0.67, 6.2, 39], "600 K": [0.064, 0.61, 5.7, 36], "900 K": [0.26, 0.59, 5.1, 32]}, "second": {"300 K": [0.034, 0.33, 2.8, 21], "600 K": [0.029, 0.28, 2.5, 20], "900 K": [0.23, 0.3, 2.3, 19]}, "third": {"300 K": [0.023, 0.24, 2.5, 14], "600 K": [0.027, 0.24, 2.4, 13], "900 K": [0.11, 0.26, 2.1, 12]}}, "undoped_seebeck_coefficient_microvolt_per_K": {"300 K": -383, "600 K": -177, "900 K": -123}, "undoped_seebeck_coefficient_with_scattering_by_density_of_states_microvolt_per_K": {"300 K": -606, "600 K": -66, "900 K": 45}, "undoped_seebeck_coefficient_by_axis_microvolt_per_K": {"best conducting": {"300 K": -896, "600 K": -504, "900 K": -375}, "second": {"300 K": 52, "600 K": 133, "900 K": 138}, "third": {"300 K": 155, "600 K": 50, "900 K": 37}}, "undoped_conductivity_over_relaxation_time_1e18_per_ohm_m_s": {"300 K": 1.2e-05, "600 K": 0.014, "900 K": 0.2}, "undoped_conductivity_over_relaxation_time_by_axis_1e18_per_ohm_m_s": {"best conducting": {"300 K": 1.8e-05, "600 K": 0.02, "900 K": 0.28}, "second": {"300 K": 1.3e-05, "600 K": 0.016, "900 K": 0.21}, "third": {"300 K": 6.2e-06, "600 K": 0.0078, "900 K": 0.1}}, "undoped_carriers_of_each_sign_per_cm3": {"300 K": 100000000000000.0, "600 K": 1.5e+17, "900 K": 2.6e+18}, "fermi_level_below_the_valence_band_top_eV": {"300 K": [-0.07, -0.01, 0.1, 0.37], "600 K": [-0.2, -0.08, 0.07, 0.36], "900 K": [-0.27, -0.17, 0.03, 0.34]}, "conductivity_mass_in_electron_masses": {"300 K": [0.68, 0.68, 0.74, 1.1], "600 K": [0.75, 0.75, 0.79, 1.2], "900 K": [0.84, 0.85, 0.89, 1.3]}, "seebeck_mass_in_electron_masses": {"300 K": [0.72, 0.72, 0.74, 0.84], "600 K": [0.74, 0.75, 0.76, 0.79], "900 K": [0.77, 0.77, 0.78, 0.75]}, "highest_power_factor_over_relaxation_time_1e10_W_per_m_K2_s": {"300 K": 3.7, "600 K": 10, "900 K": 16}, "doping_at_that_power_factor_per_cm3": {"300 K": 5e+19, "600 K": 1e+20, "900 K": 2e+20}, "seebeck_coefficient_at_that_power_factor_microvolt_per_K": {"300 K": 137, "600 K": 140, "900 K": 153}, "gap_of_these_bands_eV": 0.6}, "structure": {"cell": {"a": 13.911, "b": 4.166, "c": 8.592, "beta": 105.25}, "sites": [["Rb", "4i", 0.1637, 0, 0.1993], ["Sb", "4i", 0.0968, 0, 0.6093], ["Sb", "4i", 0.4331, 0, 0.1847]], "relaxed_in": "r²SCAN+rVV10", "starting_structure": "a calculated one from the Materials Project"}, "ground_state": {"method": "r²SCAN+rVV10", "program": "dft", "energy_above_hull_meV_per_atom": 0, "magnetic_order": "none"}, "notes_on_the_results": {"notes": ["The undoped crystal's own electrons and holes change the coefficient by 10 μV/K or more up to 10¹⁸ per cm³ at 600 K and up to 10¹⁹ at 900 K, and the second set's often at heavier doping and lower temperature too. Those values, of which some even have their sign reversed, hang on the gap, and on giving electrons and holes the same relaxation time. r²SCAN usually makes a gap too narrow. HSE06 gives these bands a gap of 0.83 eV.", "The bands have a gap of 0.60 eV, against a gap of 0.65 eV without spin–orbit coupling.", "Within 0.3 eV of their top, the valence bands have maxima at the zone-boundary point k = (1, 0, 0) (one valley). Here k is in the reciprocal axes of the conventional cell. Valleys with a barrier of under 15 meV between them count as one.", "The undoped values hang on the gap, and the coefficient above all on the assumption that electrons and holes have the same relaxation time. At 900 K the two sets disagree even in its sign, so the bands alone don't settle it. At 300 K they hold only for a perfect crystal, since a real one's defects can outnumber so few carriers. At 300 K the coefficient can be tens of μV/K off, since the sums count no state over 18 kT from the Fermi level."]}, "run_times": {"this_property": ["r²SCAN single point, 2 runs (6 atoms): 6 s (36 k-points) and 29 s (200 k-points) on 4 vCPUs.", "r²SCAN single point with band energies (6 atoms, 120 k-points, bands at 168 k-points): 10 s on 16 vCPUs (AMD EPYC).", "r²SCAN single point with band energies (6 atoms, 120 k-points, bands at 35 k-points): 13 s on 4 vCPUs (AMD EPYC).", "r²SCAN+SOC single point with band energies, 3 runs (6 atoms, 96 k-points): from 16 s (bands at 58 k-points) to 41 s (bands at 244 k-points) on 16 vCPUs (AMD EPYC), summing to 85 s.", "BoltzTraP2, band interpolation and Boltzmann transport (6 atoms, 5 bands, 439 irreducible k-points): 4 s on 4 vCPUs (Intel Xeon).", "BoltzTraP2, band interpolation and search for valleys (6 atoms, 5 bands, 439 irreducible k-points): 3 s on 4 vCPUs (Intel Xeon).", "Together these used 29 vCPU-minutes."]}}